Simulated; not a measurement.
{"formula": "ZrTi5C3", "space_group": "C2/m", "property": "plasma frequency and Fermi velocity", "method": {"name": "r²SCAN", "program": "The DFT code and BoltzTraP2 26.3.1", "known_error": "In our tests on 28 metals, its plasma frequencies missed the measured ones by 13% in the median and were mostly too high, most of all in the magnets Fe and FeSn, at 1.7 and 2.6 times the measured."}, "notes": ["BoltzTraP2 interpolated the bands from 4976 irreducible k-points. The sums over the Fermi surface are at 300 K, without spin–orbit coupling. The plasma frequency is Drude's, unscreened. All electrons are taken to have one mean free path λ, which isn't calculated. Correlations that make electrons heavier are left out."], "values": {"plasma_frequency_eV": 3.02, "rms_fermi_velocity_1e5_m_per_s": 2.85, "resistivity_times_mean_free_path_1e-16_ohm_m2": 16.5, "lowest_plasma_frequency_eV": 2.71, "highest_plasma_frequency_eV": 3.18, "resistivity_times_mean_free_path_along_best_axis_1e-16_ohm_m2": 14.9, "resistivity_times_mean_free_path_along_worst_axis_1e-16_ohm_m2": 20.3}, "structure": {"cell": {"a": 9.764, "b": 7.067, "c": 8.028, "beta": 115.85}, "sites": [["Zr", "4i", 0.105, 0, 0.3057], ["Ti", "4g", 0, 0.3004, 0], ["Ti", "4i", 0.2354, 0, 0.0311], ["Ti", "4i", 0.431, 0, 0.6335], ["Ti", "8j", 0.1652, 0.2004, 0.6723], ["C", "2a", 0, 0, 0], ["C", "2c", 0, 0, 0.5], ["C", "4i", 0.3339, 0, 0.8338], ["C", "4i", 0.344, 0, 0.3319]], "relaxed_in": "r²SCAN", "starting_structure": "a calculated one from the Alexandria database"}, "ground_state": {"method": "r²SCAN", "program": "dft", "energy_above_hull_meV_per_atom": 71, "magnetic_order": "none"}, "notes_on_the_results": {"notes": ["The plasma frequency is 3.18 eV at 20° from the normal to the bc plane, 3.15 along b and 2.71 at 20° from c, with a root mean square of 3.02. On their own k-mesh, these sums have 0.60 states per eV and atom at the Fermi level.", "The resistivity times λ is 14.9 × 10⁻¹⁶ Ω m² at 11° from the normal to the bc plane, 15.3 along b and 20.3 at 11° from c, with a harmonic mean of 16.5."]}, "run_times": {"this_property": ["r²SCAN single point with band energies, 14 runs (18 atoms, 196 k-points): from 20 s (bands at 86 k-points) to 77 s (bands at 892 k-points) on 16 vCPUs (AMD EPYC), summing to 11 min.", "BoltzTraP2, band interpolation and Boltzmann transport, 4 runs (18 atoms, 10 bands): from 3 s (86 irreducible k-points) to 17 s (1,784 irreducible k-points) on 4 vCPUs (AMD EPYC), summing to 30 s.", "BoltzTraP2, band interpolation and Boltzmann transport (18 atoms, 10 bands, 4,976 irreducible k-points): 57 s on 32 vCPUs (AMD EPYC).", "Together these used 3.4 vCPU-hours."]}}